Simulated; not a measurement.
{"formula": "Sr6CaHf(BO3)6", "space_group": "R-3", "property": "point defect", "of": {"defect": "Si on B's site"}, "method": {"name": "r²SCAN supercell at one k-point, searched from several starting structures in PBEsol, corrected for its size, and set against HSE06's band edges", "program": "VASP 6.6.1, with our DFT code for the band edges and the permittivity, and pydefect 0.10.1 for the correction"}, "notes": ["Charges from +1 to −1 were calculated, in a supercell of 128 atoms whose images lie 12.3 Å apart. There, at one mean-value k-point, away from Γ, VASP relaxed eleven defect structures with PBEsol, and then, with r²SCAN, the best at each charge that the defect held. A relaxation stops, often at its first step in the second functional, once it is predicted to gain under 4 meV more in the first or 8 meV in the second, and that gain is counted. One that runs out of steps may have up to 50 meV left. The size correction (after Kumagai and Oba) uses a static permittivity of 11.5 to 11.7 by axis.", "The remaining notes are on the crystal's structure and ground state.", "The gap in r²SCAN is typically 20 to 30% too narrow, by our tests."], "caution": "Some of these results are doubtful; see the notes after them.", "structure": {"cell": {"a": 12.291, "c": 9.325}, "sites": [["Sr", "18f", 0.0362, 0.4666, 0.3128], ["Ca", "3a", 0, 0, 0], ["Hf", "3b", 0, 0, 0.5], ["B", "18f", 0.0597, 0.1961, 0.2376], ["O", "18f", 0.0068, 0.2641, 0.1906], ["O", "18f", 0.0345, 0.8669, 0.1538], ["O", "18f", 0.0437, 0.1587, 0.3825]], "relaxed_in": "r²SCAN", "starting_structure": "a calculated one from the Materials Cloud three-dimensional crystals database, as copied in the data set Massive Atomic Diversity"}, "values": {"host_band_gap_eV": 6.46, "stable_charges": [1, -1], "transition_levels": [{"charges": "+1/-1", "above_valence_band_eV": 4.77, "below_conduction_band_eV": 1.7}], "formation_energy_with_fermi_level_at_valence_band_top_eV": {"+1": -2.69, "0": 2.61, "-1": 6.84}, "formation_energy_with_fermi_level_in_mid_gap_eV": 0.54, "growth_for_these_energies": {"favours_the_defect": "most", "chemical_potentials_from_elements_at_0_K_eV": {"Si": -0.74, "B": -0.28}, "in_equilibrium_with": ["solid Sr₃(BO₃)₂ from the Materials Project", "solid SrHfO₃ from the Materials Project", "solid HfB₂ from the Materials Project", "solid Ca₃(BO₃)₂ from the Materials Project", "solid SrSiO₃ from the Materials Project"]}}, "ground_state": {"method": "r²SCAN", "program": "our DFT code", "energy_above_hull_meV_per_atom": 0, "magnetic_order": "none"}, "notes_on_the_results": {"notes": ["Aligned by the mean electrostatic potential, HSE06's valence-band top lies 0.84 eV below r²SCAN's, and its conduction-band bottom 0.32 eV above r²SCAN's, whose gap is 5.30 eV with the supercell's settings. These values leave out spin–orbit coupling, which narrows the ground state's gap by 0.03 eV. Unless it is said below, a deep level stays put while those edges move, so its depth changes by that edge's shift.", "The level (+1/−1) takes more than one electron at once (negative U), and there the charge 0 lies 0.53 eV higher.", "At a charge of +1, it has 4 O at 1.59 to 1.72 Å, where B had 3 O at 1.36 to 1.41 Å, and lies 0.5 Å off the site. At a charge of −1, it has 3 O at 1.63 to 1.66 Å, where B had 3 O at 1.36 to 1.41 Å, and lies 0.7 Å off the site.", "O₂ is taken as no richer than at 1000 K and 1 bar, and all else is at 0 K. With the Fermi level less than 2.69 eV above the valence-band top its energy is below zero, so it would form until it had pushed the Fermi level back.", "Only the nearest neighbours are listed, so longer bonds may be left out. HSE06 often makes so wide a gap too narrow, by a few tenths of an eV or, in the widest, by over 2 eV, so levels may lie further from one edge or both than is given, and one just inside the true gap may be missed. The edges' error also passes into the formation energies of charged states, and of those with a shallow or localised carrier."], "on_the_method": {"known_error": "Twenty donors' levels were 0.15 eV from measured ones on average, but the seven deeper than 0.1 eV were 0.4 off and the worst 1.4; formation energies were 0.5 eV off for Schottky and Frenkel pairs, nearly all in halides, and a like calculation of neutral oxygen vacancies was 0.8 eV off."}}, "run_times": {"this_property": ["Our DFT code, HSE06 single point with band energies (32 atoms, 3×3×3 k-mesh, bands at 1 k-point): 1.8 min on 16 vCPUs (AMD EPYC).", "Our DFT code, r²SCAN single point with band energies (32 atoms, 54 k-points, bands at 4 k-points): 8 s on 16 vCPUs (AMD EPYC).", "Our DFT code, r²SCAN DFPT Γ-point phonons, permittivity and Born charges with their ground state (32 atoms, 3×3×3 k-mesh, further k-points of its own for the field's response): 65 s on 16 vCPUs (AMD EPYC).", "pydefect, finite-size charge corrections, 10 runs: 2 to 3 s each on 4 vCPUs, summing to 26 s.", "Its runs, timed or not, include those on the perfect crystal, and any on an element, but not those behind its hull of competing phases."]}}